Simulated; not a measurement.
{"formula": "Mg6IrAg3", "space_group": "P2_1/m", "property": "plasma frequency and Fermi velocity", "method": {"name": "r²SCAN", "program": "The DFT code and BoltzTraP2 26.3.1", "known_error": "In our tests on 28 metals, its plasma frequencies missed the measured ones by 13% in the median and were mostly too high, most of all in the magnets Fe and FeSn, at 1.7 and 2.6 times the measured."}, "notes": ["BoltzTraP2 interpolated the bands from 3321 irreducible k-points. The sums over the Fermi surface are at 300 K, without spin–orbit coupling. The plasma frequency is Drude's, unscreened. All electrons are taken to have one mean free path λ, which isn't calculated. Correlations that make electrons heavier are left out."], "structure": {"cell": {"a": 8.081, "b": 4.611, "c": 9.915, "beta": 105.59}, "sites": [["Mg", "2e", 0.0403, 0.25, 0.4015], ["Mg", "2e", 0.2771, 0.25, 0.995], ["Mg", "2e", 0.3571, 0.25, 0.2906], ["Mg", "2e", 0.4363, 0.25, 0.6065], ["Mg", "2e", 0.641, 0.25, 0.1743], ["Mg", "2e", 0.8545, 0.25, 0.8124], ["Ir", "2e", 0.5564, 0.25, 0.8843], ["Ag", "2e", 0.1495, 0.25, 0.7051], ["Ag", "2e", 0.7454, 0.25, 0.5073], ["Ag", "2e", 0.9506, 0.25, 0.1007]], "relaxed_in": "r²SCAN", "starting_structure": "a calculated one from the Alexandria database"}, "values": {"plasma_frequency_eV": 5.03, "rms_fermi_velocity_1e5_m_per_s": 7.37, "resistivity_times_mean_free_path_1e-16_ohm_m2": 15.3, "lowest_plasma_frequency_eV": 4.47, "highest_plasma_frequency_eV": 5.75, "resistivity_times_mean_free_path_along_best_axis_1e-16_ohm_m2": 12.0, "resistivity_times_mean_free_path_along_worst_axis_1e-16_ohm_m2": 18.6}, "ground_state": {"method": "r²SCAN", "program": "dft", "energy_above_hull_meV_per_atom": 46, "magnetic_order": "none"}, "notes_on_the_results": {"notes": ["The plasma frequency is 5.75 eV along b, 4.76 at 9° from the normal to the bc plane and 4.47 at 9° from c, with a root mean square of 5.03. On their own k-mesh, these sums have 0.32 states per eV and atom at the Fermi level.", "The resistivity times λ is 12.0 × 10⁻¹⁶ Ω m² along b, 16.8 at 2° from the normal to the bc plane and 18.6 at 2° from c, with a harmonic mean of 15.3."]}, "run_times": {"this_property": ["r²SCAN single point with band energies, 13 runs (20 atoms, 120 k-points): from 33 s (bands at 63 k-points) to 2.6 min (bands at 830 k-points) on 16 vCPUs, summing to 18 min.", "BoltzTraP2, band interpolation and Boltzmann transport, 4 runs (20 atoms, 9 bands): from 5 s (63 irreducible k-points) to 11 s (1,199 irreducible k-points) on 4 vCPUs (AMD EPYC), summing to 28 s.", "BoltzTraP2, band interpolation and Boltzmann transport (20 atoms, 9 bands, 3,321 irreducible k-points): 25 s on 32 vCPUs (AMD EPYC).", "Together these used 5.0 vCPU-hours."]}}